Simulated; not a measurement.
{"formula": "ScCo2Al10", "space_group": "Cmcm", "property": "plasma frequency and Fermi velocity", "method": {"name": "r²SCAN", "program": "The DFT code and BoltzTraP2 26.3.1", "known_error": "In our tests on 28 metals, its plasma frequencies missed the measured ones by 13% in the median and were mostly too high, most of all in the magnets Fe and FeSn, at 1.7 and 2.6 times the measured."}, "notes": ["BoltzTraP2 interpolated the bands from 4624 irreducible k-points. The sums over the Fermi surface are at 300 K, without spin–orbit coupling. The plasma frequency is Drude's, unscreened. All electrons are taken to have one mean free path λ, which isn't calculated. Correlations that make electrons heavier are left out.", "The remaining notes are on the crystal's structure and ground state.", "r²SCAN puts the magnetic metals Cr, Fe and Co too low in energy beside many of their compounds, so one that has been made can seem unstable, most of all where that element is among its competing phases."], "structure": {"cell": {"a": 8.784, "b": 9.974, "c": 8.807}, "sites": [["Sc", "4c", 0, 0.1278, 0.25], ["Co", "8d", 0.25, 0.25, 0], ["Al", "8e", 0.225, 0, 0], ["Al", "8f", 0, 0.1522, 0.5969], ["Al", "8f", 0, 0.3743, 0.0517], ["Al", "8g", 0.1503, 0.6266, 0.25], ["Al", "8g", 0.227, 0.3609, 0.25]], "relaxed_in": "r²SCAN", "starting_structure": "a guess, made by putting other elements into a known structure and scaling its cell"}, "values": {"plasma_frequency_eV": 2.51, "rms_fermi_velocity_1e5_m_per_s": 3.23, "resistivity_times_mean_free_path_1e-16_ohm_m2": 28.4, "lowest_plasma_frequency_eV": 2.02, "highest_plasma_frequency_eV": 2.76, "resistivity_times_mean_free_path_along_best_axis_1e-16_ohm_m2": 23.0, "resistivity_times_mean_free_path_along_worst_axis_1e-16_ohm_m2": 42.0}, "ground_state": {"method": "r²SCAN", "program": "dft", "energy_above_hull_meV_per_atom": 39, "magnetic_order": "none"}, "notes_on_the_results": {"notes": ["The plasma frequency is 2.76 eV along a, 2.68 along c and 2.02 along b, with a root mean square of 2.51. On their own k-mesh, these sums have 0.34 states per eV and atom at the Fermi level.", "The resistivity times λ is 23.0 × 10⁻¹⁶ Ω m² along c, 26.0 along a and 42.0 along b, with a harmonic mean of 28.4."]}, "run_times": {"this_property": ["r²SCAN single point with band energies, 16 runs (26 atoms, 128 k-points): from 11 s (bands at 42 k-points) to 61 s (bands at 925 k-points) on 16 vCPUs (AMD EPYC), summing to 10 min.", "BoltzTraP2, band interpolation and Boltzmann transport, 5 runs (26 atoms, 8 bands): from 2 s (42 irreducible k-points) to 13 s (1,688 irreducible k-points) on 4 vCPUs (Intel Xeon), summing to 27 s.", "BoltzTraP2, band interpolation and Boltzmann transport (26 atoms, 8 bands, 4,624 irreducible k-points): 67 s on 32 vCPUs (Intel Xeon).", "Together these used 3.4 vCPU-hours."]}}